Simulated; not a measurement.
{"formula": "RbNa2InBr4", "space_group": "P2/m", "property": "electric field gradients and quadrupole couplings", "method": {"name": "r²SCAN+rVV10", "program": "dft", "known_error": "In our tests on 74 crystals, 83 quadrupole couplings of various elements lay typically 10% from the measured ones, and within 25% four times in five, though small ones can be far off."}, "notes": ["The gradients are for atoms at rest. Vzz is the tensor's principal value of largest size. A coupling is the size of eQVzz/h, for the isotope's tabulated quadrupole moment Q (Stone, IAEA, INDC(NDS)-0833, 2021). A site's number counts its element's sites in the structure's order.", "Spin–orbit coupling is left out, which can move the gradients at and beside In. In our tests it moved some heavy elements' by next to nothing, and Bi's in Bi₂Se₃ by over half.", "The remaining notes are on the crystal's structure and ground state.", "The gap of a halide in r²SCAN+rVV10 is typically 25 to 35% too narrow, by our tests."], "values": {"sites": {"Rb": {"Vzz_1e21_V_per_m2": -3.16, "asymmetry": 0.23, "isotope": "87Rb", "quadrupole_coupling_size_MHz": 10.2, "highest_NQR_line_MHz": 5.14}, "Na1": {"Vzz_1e21_V_per_m2": 0.19, "asymmetry": 0.36, "isotope": "23Na", "quadrupole_coupling_size_MHz": 0.477, "highest_NQR_line_MHz": 0.244}, "Na2": {"Vzz_1e21_V_per_m2": 0.159, "asymmetry": 0.42, "isotope": "23Na", "quadrupole_coupling_size_MHz": 0.399, "highest_NQR_line_MHz": 0.205}, "In": {"Vzz_1e21_V_per_m2": -1.78, "asymmetry": 0.1, "isotope": "115In", "quadrupole_coupling_size_MHz": 33.2, "highest_NQR_line_MHz": 5.52}, "Br1": {"Vzz_1e21_V_per_m2": -4.01, "asymmetry": 0.45, "Vzz_axis": "towards a neighbouring Na", "isotope": "79Br", "quadrupole_coupling_size_MHz": 30.0, "highest_NQR_line_MHz": 15.5}, "Br2": {"Vzz_1e21_V_per_m2": 4.16, "asymmetry": 0.07, "Vzz_axis": "along its bonds to In and Na", "isotope": "79Br", "quadrupole_coupling_size_MHz": 31.1, "highest_NQR_line_MHz": 15.5}}}, "structure": {"cell": {"a": 7.548, "b": 4.371, "c": 7.968, "beta": 108.44}, "sites": [["Rb", "1a", 0, 0, 0], ["Na", "1f", 0, 0.5, 0.5], ["Na", "1g", 0.5, 0, 0.5], ["In", "1e", 0.5, 0.5, 0], ["Br", "2m", 0.2428, 0, 0.7151], ["Br", "2n", 0.2669, 0.5, 0.2872]], "relaxed_in": "r²SCAN+rVV10", "starting_structure": "a calculated one from the Alexandria database"}, "ground_state": {"method": "r²SCAN+rVV10", "program": "dft", "energy_above_hull_meV_per_atom": 44, "magnetic_order": "none"}, "notes_on_the_results": {"notes": ["By Löwdin's projections, Br1's p orbital along the axis of Vzz holds 1.92 electrons, and the two across it 1.85 each on average; Br2's p orbital along the axis of Vzz holds 1.85 electrons, and the two across it 1.92 each on average. These counts move charge from anions to cations, so they compare only between sites with like neighbours, and to about 0.03 electron. In our tests an imbalance of under 0.2 electron followed the gradient poorly."]}, "run_times": {"this_property": ["r²SCAN+rVV10 single point with electric field gradients (8 atoms, 144 k-points): 17 s on 4 vCPUs (Intel Xeon).", "r²SCAN+rVV10 single point (8 atoms, 144 k-points): 23 s on 4 vCPUs (Intel Xeon).", "Together these used 2.7 vCPU-minutes."]}}